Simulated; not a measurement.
{"formula": "SiC", "space_group": "F-43m", "property": "point defect", "of": {"defect": "interstitial Ag"}, "method": {"name": "r²SCAN supercell at one k-point, searched from several starting structures in PBEsol, corrected for its size, and set against HSE06's band edges, with the energies of the states that are stable or nearly so from a larger supercell of 144 atoms", "program": "VASP 6.6.1, with our DFT code for the band edges and the permittivity, and pydefect 0.10.1 for the correction", "known_error": "Twenty-nine levels of Ti to Cu, nearly all in tetrahedral semiconductors, were 0.2 eV from measured ones on average, but both in gaps of over 3.5 eV were 0.8 too high; formation energies were 0.5 eV off for Schottky and Frenkel pairs, nearly all in halides, and a like calculation of neutral oxygen vacancies was 0.8 eV off; those tests had no larger supercell and no 4d or 5d guest."}, "notes": ["Where Ag has a partly filled d or f shell, its levels are less sure, since r²SCAN misplaces such a shell.", "Each charge's spin was chosen at a k-point that splits degenerate levels, and in PBEsol unless another came close there, so a higher one may be the true one. Only its likeliest places were calculated, so a lower one may have been missed. Only the nearest neighbours are listed, so longer bonds may be left out.", "The remaining notes are on the crystal's structure and ground state.", "The gap in r²SCAN is typically 20 to 30% too narrow, by our tests."], "caution": "Some of these results are doubtful; see the notes after them.", "structure": {"cell": {"a": 4.356}, "sites": [["Si", "4a", 0, 0, 0], ["C", "4c", 0.25, 0.25, 0.25]], "relaxed_in": "r²SCAN", "starting_structure": "a measured one from the Crystallography Open Database"}, "values": {"host_band_gap_eV": 2.23, "stable_charges": [1, 0], "further_charges_may_be_stable": true, "transition_levels": [{"charges": "+1/0", "above_valence_band_eV": 2.19, "below_conduction_band_eV": 0.04, "kind": "shallow donor"}], "formation_energy_with_fermi_level_at_valence_band_top_eV": {"+1": 8.44, "0": 10.63}, "formation_energy_with_fermi_level_in_mid_gap_eV": 9.55, "growth_for_these_energies": {"favours_the_defect": "most", "chemical_potentials_from_elements_at_0_K_eV": {"Ag": 0.0}, "in_equilibrium_with": ["elemental Ag"]}}, "ground_state": {"method": "r²SCAN", "program": "our DFT code", "energy_above_hull_meV_per_atom": 0, "magnetic_order": "none"}, "notes_on_the_results": {"notes": ["Charges from +3 to −1 were calculated, in a supercell of 72 atoms whose images lie 9.7 Å apart. There, at one mean-value k-point, away from Γ, VASP relaxed 16 defect structures with PBEsol, and then, with r²SCAN, the best at each charge that the defect held. A relaxation stops, often at its first step in the second functional, once it is predicted to gain under 4 meV more in the first or 8 meV in the second, and that gain is counted. One that runs out of steps may have up to 50 meV left. The size correction (after Kumagai and Oba) uses a static permittivity of 9.8.", "Aligned by the mean electrostatic potential, HSE06's valence-band top lies 0.50 eV below r²SCAN's, and its conduction-band bottom 0.01 eV above r²SCAN's, whose gap is 1.72 eV with the supercell's settings. Unless it is said below, a deep level stays put while those edges move, so its depth changes by that edge's shift.", "With r²SCAN, VASP also relaxed the states that are stable or nearly so in a larger supercell, of 144 atoms whose images lie 12.7 Å apart, and corrected them likewise. That changed their energies by −0.10 eV at +2 and −0.07 eV at +1. The results include those changes, while the structures, the relaxation that follows a capture and any other state's energy are the first cell's. Counting from the valence-band top, the first cell alone gave (+2/+1) at 0.40 eV; (+1/0) shallow, about 0.042 eV from the conduction-band bottom by a hydrogen-like model. Not all of that is settled.", "The level (+1/0) is shallow: no deeper state of its electron was found by a search that began in PBEsol, and a hydrogen-like model with a calculated band mass of 0.29 free-electron masses binds it by roughly 0.042 eV.", "At a charge of +1, it has 4 C at 2.06 Å and 6 Si at 2.35 to 2.37 Å. At a charge of +2, with one unpaired electron and 42% of the atoms' spin on one C, it has 4 C at 1.99 to 2.25 Å and 3 Si at 2.19 to 2.37 Å.", "The following capture's numbers are only for information, and aren't settled, since the energy of one of its two charges isn't. At a charge of +2 the defect can capture an electron from the conduction-band bottom, which frees 1.80 eV. The atoms then move, by 5.9 amu^½ Å in mass-weighted distance, and give 0.38 eV to phonons, so the emission peaks at 1.41 eV. Of that relaxation, 0.10 eV is the correction for the cell's size, mostly for the ions' polarisation beyond it. The motion and its forces are only those within the cell. By the forces that set off that motion, the phonons' mean energy is 68 meV, and so the Huang–Rhys factor is 5.7. That makes the band 0.38 eV wide at half its height in the cold, and 0.41 eV at 300 K. The two states' parabolas cross 1.3 eV up, which is the classical barrier to capture without light. Any error in HSE06's gap passes into these energies.", "At a charge of +2 the last hole lies on the host, is repelled by the defect, and is bound by less than the valence-band top moves from r²SCAN to HSE06, so that charge isn't counted. Whether a charge more positive than +1 is stable isn't known, since that turns on an energy that this method can't give.", "These numbers aren't settled, and are only for information. With the Fermi level at the valence-band top, the formation energy came out at 9.35 eV at a charge of +3 and 8.01 eV at +2. Counted from the valence-band top, the runs put the level (+2/+1) at 0.43 eV.", "The functionals r²SCAN, HSE06 and DD-RSH-CAM agree that this defect can turn positive (a donor level), and that it is stable at a charge of +1 and 0. A level counts here however deep it is, and needn't dope the crystal. Further charges may be stable in each. The one level that can be compared is (+1/0): r²SCAN, HSE06 and DD-RSH-CAM make it shallow by the same hydrogen-like model, and differ by under 1% of the gap. These results aren't independent: each hybrid starts from r²SCAN's structures and spins and tries no other charge, and r²SCAN takes HSE06's band edges.", "Across a series of dopants between the atoms in this crystal, r²SCAN, HSE06 and DD-RSH-CAM agree on the trend of the levels that all three give as values. Among 9 dopants, 35 pairs of those levels have the same charges and lie at least 5% of the gap apart in some functional, and all three put 35 of these pairs in the same order. That leaves out any level that one of them doesn't settle, on which they may agree less. On whether a dopant can turn positive, negative, both or neither anywhere in the gap, they agree for 9 of the 9 whose stable charges all three give."]}, "run_times": {"this_property": ["Our DFT code, r²SCAN single point (2 atoms, 432 k-points): 3 s on 4 vCPUs (AMD EPYC).", "Our DFT code, HSE06 single point with band energies (2 atoms, 432 k-points, bands at 1 k-point): 4 s on 16 vCPUs (AMD EPYC).", "Our DFT code, r²SCAN single point with band energies (2 atoms, 10×10×10 k-mesh, bands at 4 k-points): 3 s on 4 vCPUs (AMD EPYC).", "Our DFT code, r²SCAN DFPT Γ-point phonons, permittivity and Born charges with their ground state (2 atoms, 432 k-points, further k-points of its own for the field's response): 5 s on 4 vCPUs (AMD EPYC).", "pydefect, finite-size charge corrections, 22 runs: 2 to 3 s each on 4 vCPUs (AMD EPYC), summing to 50 s.", "Its runs, timed or not, include those on the perfect crystal, and any on an element, but not those behind its hull of competing phases."]}}